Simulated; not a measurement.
{"material": "amorphous SiO₂/largely crystalline HfO₂ with an oxide layer of 75% Lu and 25% Nb", "family": "dipole layers between amorphous silica and largely crystalline hafnia", "design": {"dopant": "Lu", "codopant": "Nb", "share": 25}, "added_cations_1e14_per_cm2": {"Lu": 5.44, "Nb": 1.81}, "method": "Learned potentials made this structure. NEP89 quenched the two films, and PET-MAD relaxed them, and then, with every mass set to 25 u, melted the middle of the stack at 5000 K, held it at 3200 K for 4.5 ps, cooled it to 1400 K in 9 ps and then to 100 K, and relaxed it. r²SCAN at 500 eV (PAW, Γ point, dipole correction) then relaxed it for up to 12 steps, towards 0.12 eV/Å. Atoms tagged 0 stayed where the potentials put them, and those tagged 2 moved as one body. The undoped stacks' and crystalline oxides' values were calculated beforehand in the DFT code, with the same PAW files. A threshold shift is the vacuum step of a blank, which is the same stack with a layer of HfO₂, less this stack's.", "check_against_measurements": "This method missed its check: for six elements, differences between mean shifts were 0.32 V off, where 0.25 was allowed and predicting no change gives 0.44. That supports a large change's direction, and not its size. The other quantities are unchecked. No measured shift was compared for Lu. No measured shift was compared for Nb.", "limits": "There is no silicon channel, gate metal or fixed charge, and the layer was put at the interface by hand. The potentials have no explicit long-range electrostatics. PET-MAD's energies favour large dipoles more than r²SCAN's do, so it probably exaggerates differences between layers. The slab's free faces can set its gap. The melt's height is fixed by an assumed volume for each oxide, which the added thickness mostly repeats.", "note": "This is one small glass. Its step scatters from glass to glass by 0.6 to 1.2 V, depending on the layer, so only the mean of many is a prediction. A state's shares are as the DFT code divides it among the atoms, and another division would give other shares.", "zero_of_the_shifts": "The blank only adds HfO₂ to HfO₂, which should shift nothing, yet its vacuum step lies 0.26 ± 0.05 V from that of the stack with no layer, for an unknown cause. So the zero of these shifts is unsure by about that much, and those from the blank were mostly more negative than the measured ones. This layer's mean shift is negative from the blank and positive from the stack with no layer, so the calculation doesn't show which way it moves a threshold.", "threshold_shift_of_all_cells_V": {"mean": -0.088, "standard_error": 0.078, "cells": 126, "mean_from_the_stack_with_no_layer": 0.186}, "r2SCAN": {"vacuum_step_hafnia_less_silica_eV": -0.887, "slab_gap_eV": 3.086, "highest_filled_state_shares": {"Si": 0.0, "O": 0.93, "Hf": 0.06, "Lu": 0.0, "Nb": 0.0}, "lowest_empty_state_shares": {"Si": 0.01, "O": 0.32, "Hf": 0.0, "Lu": 0.02, "Nb": 0.64}, "threshold_shift_V": 0.035, "largest_force_left_eV_per_angstrom": 0.081, "dopants": {"Lu": {"effective_coordination_number": 5.11, "oxygen_bond_angstrom": 2.202, "share_of_its_oxygens_on_Si": 0.52, "share_of_its_oxygens_on_Hf": 0.35}, "Nb": {"effective_coordination_number": 3.67, "oxygen_bond_angstrom": 1.864, "share_of_its_oxygens_on_Si": 0.25, "share_of_its_oxygens_on_Hf": 0.38}}, "Si_O_Si_bridges": 40, "oxygens_on_one_Si": 16, "O_O_bonds": 0}, "structure_from_the_learned_potentials": {"cell_angstrom": [10.5, 10.5, 29.0], "elements": "Si O Si O O O O O O Si O O O O Si Si O Si O Si O O O O Si O Si Si O O Si O O Si Si Si O O O Si O Si O O O Si Si Si Si O O O O O O O O O O O Si Si O O Si O O Si O O O O O O O Hf Hf O O Hf O O O Hf O O Hf O Hf O O Hf O Hf O O Hf Hf O O Hf O O Hf O O O O Hf Hf Hf O O O O O Hf O Hf O O O O O O O O Hf Hf O O O Hf Hf Hf O O O O O O Hf Hf O O O Lu O Nb O O O Lu O O Lu O O Lu Nb O O Lu O O Lu", "tags": "0001010000110101000111100111100111110110010100100001100100011101111000111121211111212121212121111122121121212222111221222221121112212212122212221111111111111111111111", "positions_angstrom": [[9.522, 5.212, 6.357], [1.116, 10.161, 7.567], [8.882, 2.516, 6.35], [0.559, 0.727, 12.795], [2.77, 6.05, 5.524], [9.294, 3.133, 12.523], [8.828, 3.955, 5.573], [6.67, 3.954, 8.923], [2.35, 8.626, 5.642], [1.227, 9.735, 5.978], [0.156, 7.345, 10.327], [0.583, 4.887, 11.622], [7.623, 1.512, 6.083], [4.418, 8.121, 10.144], [9.323, 7.994, 6.296], [3.144, 4.758, 9.093], [2.025, 3.406, 5.262], [4.542, 7.228, 8.807], [2.175, 1.933, 7.313], [2.156, 0.651, 13.053], [0.111, 1.21, 9.168], [2.835, 0.882, 9.588], [2.893, 9.692, 12.919], [5.944, 7.46, 7.989], [6.15, 8.318, 6.609], [2.351, 0.962, 14.68], [6.424, 1.956, 13.783], [9.477, 8.007, 9.424], [0.725, 8.372, 15.597], [8.635, 5.38, 7.724], [1.447, 2.0, 5.855], [7.619, 8.053, 12.599], [7.918, 1.593, 10.033], [7.665, 6.826, 11.582], [9.476, 4.411, 11.639], [3.562, 1.993, 10.576], [1.71, 0.561, 5.134], [5.212, 2.076, 10.552], [6.321, 5.848, 11.638], [3.375, 7.465, 6.093], [9.518, 6.581, 5.514], [1.939, 7.382, 15.966], [7.717, 8.217, 6.189], [4.438, 5.674, 9.33], [3.365, 7.484, 7.718], [2.111, 4.739, 6.238], [1.171, 6.201, 10.734], [8.258, 4.146, 8.7], [6.875, 0.624, 7.249], [3.033, 4.495, 7.534], [9.944, 7.774, 7.803], [4.754, 5.124, 16.636], [8.97, 10.384, 15.042], [5.924, 9.937, 6.701], [8.842, 2.826, 7.948], [8.149, 7.225, 10.06], [4.935, 7.755, 5.637], [0.576, 4.932, 6.736], [10.242, 9.147, 5.608], [9.393, 9.562, 9.93], [9.072, 0.551, 9.297], [6.472, 2.32, 9.538], [5.98, 1.523, 8.241], [8.741, 5.737, 12.285], [5.772, 4.965, 12.95], [9.047, 4.329, 10.097], [7.52, 0.97, 12.999], [1.67, 0.915, 8.465], [10.326, 1.927, 5.978], [8.086, 10.448, 8.094], [3.109, 3.455, 10.043], [1.804, 5.601, 9.42], [3.293, 8.236, 16.257], [5.712, 9.719, 16.358], [1.554, 4.828, 23.861], [9.416, 1.43, 13.646], [8.559, 6.273, 22.331], [3.39, 6.608, 18.356], [8.249, 9.033, 19.83], [1.819, 5.197, 18.569], [10.468, 4.427, 19.145], [1.58, 1.6, 20.086], [6.802, 2.438, 21.855], [9.568, 8.981, 16.409], [1.548, 2.385, 23.798], [10.16, 1.995, 17.583], [3.303, 3.681, 23.437], [1.572, 6.502, 20.17], [6.804, 3.688, 23.441], [8.491, 6.39, 20.237], [5.057, 10.079, 23.858], [3.393, 2.387, 19.426], [10.301, 7.68, 21.84], [8.772, 5.486, 18.439], [5.336, 0.841, 14.172], [8.717, 4.732, 16.459], [10.172, 8.455, 19.561], [3.172, 7.908, 19.803], [6.807, 10.407, 22.044], [8.56, 10.085, 23.855], [6.851, 2.222, 19.718], [3.307, 5.152, 22.046], [2.147, 3.187, 17.853], [4.99, 5.278, 18.532], [10.304, 10.407, 22.034], [1.44, 6.097, 16.801], [3.302, 2.43, 21.85], [5.084, 1.127, 20.121], [5.057, 1.022, 22.335], [10.307, 8.934, 23.424], [1.555, 1.019, 22.323], [10.296, 2.434, 21.844], [10.047, 9.797, 18.09], [0.122, 5.714, 14.148], [6.931, 1.104, 17.983], [8.555, 2.392, 23.807], [5.057, 6.27, 22.334], [2.07, 3.785, 14.459], [3.308, 8.933, 23.428], [6.817, 7.686, 21.849], [3.311, 7.679, 21.845], [3.309, 10.403, 22.037], [5.051, 4.831, 23.866], [1.64, 9.062, 19.638], [8.075, 7.88, 15.529], [1.557, 7.637, 23.793], [8.103, 3.474, 18.637], [10.312, 2.393, 19.534], [6.842, 7.702, 19.798], [8.567, 7.642, 23.806], [6.806, 5.158, 22.052], [2.554, 6.714, 14.55], [8.555, 1.026, 22.329], [1.556, 6.265, 22.327], [8.505, 2.732, 16.655], [5.05, 2.388, 23.811], [9.711, 7.237, 17.965], [5.062, 7.638, 23.804], [8.556, 4.836, 23.862], [10.306, 5.152, 22.041], [3.329, 4.368, 19.628], [6.812, 8.935, 23.434], [10.302, 3.682, 23.433], [1.558, 10.079, 23.848], [5.405, 3.353, 18.936], [6.838, 6.277, 18.283], [3.903, 7.934, 12.14], [5.094, 8.379, 13.934], [5.388, 10.481, 17.992], [2.976, 1.697, 12.055], [8.675, 1.406, 20.224], [7.286, 2.439, 15.091], [1.43, 2.395, 16.038], [9.985, 2.569, 15.165], [2.188, 6.665, 11.889], [7.071, 9.404, 14.166], [6.538, 5.574, 14.257], [5.098, 6.558, 20.28], [3.928, 9.931, 14.997], [1.729, 5.284, 13.537], [3.834, 0.942, 17.753], [5.152, 8.941, 19.145], [8.544, 6.001, 14.732], [4.247, 5.5, 13.167], [5.971, 3.332, 12.961], [4.714, 6.532, 15.169]]}, "structure_after_r2SCAN": {"cell_angstrom": [10.5, 10.5, 29.0], "elements": "Si O Si O O O O O O Si O O O O Si Si O Si O Si O O O O Si O Si Si O O Si O O Si Si Si O O O Si O Si O O O Si Si Si Si O O O O O O O O O O O Si Si O O Si O O Si O O O O O O O Hf Hf O O Hf O O O Hf O O Hf O Hf O O Hf O Hf O O Hf Hf O O Hf O O Hf O O O O Hf Hf Hf O O O O O Hf O Hf O O O O O O O O Hf Hf O O O Hf Hf Hf O O O O O O Hf Hf O O O Lu O Nb O O O Lu O O Lu O O Lu Nb O O Lu O O Lu", "tags": "0001010000110101000111100111100111110110010100100001100100011101111000111121211111212121212121111122121121212222111221222221121112212212122212221111111111111111111111", "positions_angstrom": [[9.522, 5.212, 6.357], [1.116, 10.161, 7.567], [8.882, 2.516, 6.35], [0.628, 0.843, 12.766], [2.77, 6.05, 5.524], [9.455, 3.301, 12.453], [8.828, 3.955, 5.573], [6.67, 3.954, 8.923], [2.35, 8.626, 5.642], [1.227, 9.735, 5.978], [0.257, 7.498, 10.305], [0.708, 5.044, 11.553], [7.623, 1.512, 6.083], [4.426, 8.186, 10.092], [9.323, 7.994, 6.296], [3.141, 4.805, 9.074], [2.025, 3.406, 5.262], [4.542, 7.228, 8.807], [2.175, 1.933, 7.313], [2.212, 0.826, 13.038], [0.119, 1.274, 9.119], [2.832, 0.916, 9.594], [3.043, 9.925, 12.879], [5.944, 7.46, 7.989], [6.15, 8.318, 6.609], [2.466, 1.2, 14.631], [6.674, 2.333, 13.688], [9.567, 8.123, 9.395], [0.976, 8.758, 15.24], [8.635, 5.38, 7.724], [1.447, 2.0, 5.855], [7.978, 8.199, 12.611], [7.918, 1.624, 10.019], [7.851, 7.027, 11.531], [9.614, 4.555, 11.553], [3.556, 2.066, 10.549], [1.71, 0.561, 5.134], [5.202, 2.116, 10.538], [6.455, 6.17, 11.542], [3.375, 7.465, 6.093], [9.518, 6.581, 5.514], [2.233, 7.851, 15.644], [7.717, 8.217, 6.189], [4.452, 5.686, 9.338], [3.365, 7.484, 7.718], [2.111, 4.739, 6.238], [1.274, 6.34, 10.652], [8.258, 4.146, 8.7], [6.875, 0.624, 7.249], [3.033, 4.495, 7.534], [9.944, 7.774, 7.803], [5.141, 5.58, 16.556], [9.17, 10.722, 15.03], [5.924, 9.937, 6.701], [8.842, 2.826, 7.948], [8.235, 7.376, 9.992], [4.935, 7.755, 5.637], [0.576, 4.932, 6.736], [10.242, 9.147, 5.608], [9.478, 9.663, 9.912], [9.079, 0.617, 9.271], [6.467, 2.336, 9.533], [5.98, 1.523, 8.241], [8.886, 5.882, 12.182], [5.987, 5.257, 12.847], [9.107, 4.387, 10.047], [7.672, 1.186, 12.992], [1.67, 0.915, 8.465], [10.326, 1.927, 5.978], [8.086, 10.448, 8.094], [3.083, 3.512, 10.012], [1.818, 5.696, 9.32], [3.563, 8.688, 15.998], [6.066, 10.3, 16.189], [2.058, 5.586, 23.665], [9.584, 1.706, 13.662], [9.063, 7.031, 22.135], [3.836, 7.265, 18.164], [8.812, 9.668, 19.499], [2.234, 5.858, 18.382], [10.897, 5.112, 18.994], [2.072, 2.265, 19.963], [7.306, 3.195, 21.659], [9.95, 9.34, 16.291], [2.051, 3.142, 23.602], [10.51, 2.583, 17.506], [3.806, 4.438, 23.241], [1.988, 7.254, 19.938], [7.308, 4.445, 23.245], [8.962, 7.063, 20.034], [5.561, 10.837, 23.662], [3.854, 3.081, 19.27], [10.804, 8.438, 21.644], [9.171, 6.082, 18.239], [5.402, 1.494, 14.12], [9.056, 5.23, 16.281], [10.772, 9.033, 19.356], [3.691, 8.606, 19.591], [7.311, 11.165, 21.848], [9.064, 10.843, 23.659], [7.326, 2.866, 19.556], [3.811, 5.909, 21.85], [2.47, 3.776, 17.78], [5.436, 5.952, 18.414], [10.807, 11.164, 21.838], [1.875, 6.572, 16.543], [3.806, 3.188, 21.654], [5.57, 1.772, 19.91], [5.561, 1.78, 22.139], [10.811, 9.692, 23.228], [2.058, 1.776, 22.127], [10.799, 3.192, 21.648], [10.712, 10.283, 17.788], [0.386, 6.044, 14.04], [7.366, 1.83, 17.728], [9.059, 3.15, 23.611], [5.561, 7.028, 22.138], [2.356, 4.123, 14.434], [3.812, 9.69, 23.232], [7.321, 8.443, 21.653], [3.814, 8.436, 21.649], [3.813, 11.161, 21.841], [5.555, 5.589, 23.67], [2.178, 9.784, 19.477], [8.373, 8.221, 15.465], [2.06, 8.395, 23.597], [8.519, 4.13, 18.506], [10.823, 3.101, 19.397], [7.356, 8.403, 19.595], [9.07, 8.399, 23.61], [7.31, 5.916, 21.856], [2.835, 7.142, 14.248], [9.058, 1.784, 22.133], [2.06, 7.023, 22.131], [8.839, 3.233, 16.534], [5.554, 3.146, 23.615], [10.246, 7.757, 17.774], [5.566, 8.396, 23.608], [9.06, 5.593, 23.666], [10.809, 5.91, 21.845], [3.736, 5.06, 19.446], [7.316, 9.693, 23.238], [10.806, 4.439, 23.237], [2.062, 10.837, 23.652], [5.861, 4.066, 18.937], [7.277, 6.948, 18.106], [4.022, 8.146, 12.128], [5.392, 8.764, 13.804], [5.813, 11.18, 17.781], [2.975, 1.886, 12.034], [9.169, 2.096, 20.048], [7.667, 2.846, 14.899], [1.742, 2.743, 16.03], [10.308, 2.878, 15.085], [2.374, 6.795, 11.722], [7.392, 9.644, 14.105], [6.754, 5.89, 14.142], [5.569, 7.296, 20.09], [4.241, 10.387, 14.83], [1.975, 5.562, 13.442], [4.254, 1.626, 17.563], [5.633, 9.645, 18.946], [8.785, 6.416, 14.516], [4.458, 5.751, 13.091], [6.31, 3.664, 12.749], [4.964, 6.895, 15.029]]}, "run_times": ["melt and quench of 2 cells with the learned potential PET-MAD, 64 runs (166 atoms): 3,004 to 6,030 s each on 4 vCPUs (AMD EPYC).", "r²SCAN relaxation, 127 runs (166 atoms): 113 to 1,209 s each on 16 vCPUs (AMD EPYC, Intel Xeon).", "HSE06 single point, 4 runs (166 atoms): 428 to 587 s each on 16 vCPUs (AMD EPYC)."]}